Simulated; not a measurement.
{"formula": "MnNi6In", "space_group": "P4/mmm", "property": "magnetic ground state among collinear orders", "method": {"name": "r²SCAN", "program": "dft", "known_error": "On metals of V to Ni other than oxides and halides in our tests, it told rightly whether a magnet has a net moment or is an antiferromagnet in 82 of 96, made strong magnets' net moments 14% too large on average, and gave moments to 13 of 22 that have no magnetic order. Its competing phases and elements may have used any of our builds. Put on one zero, their energies agreed within 0.13 meV per atom in nine of ten, but about one magnetic run in fifty ended in another state."}, "notes": ["The moments are spins alone, and a site's is that within a sphere whose radius is about 0.4 of its atom's shortest bond.", "A label such as Ni1 counts that element's sites, in the structure's order.", "Moments that are too large can reverse the polarisation's sign, as they do in iron.", "In our tests r²SCAN made most magnetic metals' net moments too large, a few by over half. A weak moment can be several times too large, and even a large one may not be real."], "caution": "Some of these results are doubtful; see the notes after them.", "structure": {"cell": {"a": 3.638, "c": 7.202}, "sites": [["Mn", "1a", 0, 0, 0], ["Ni", "1c", 0.5, 0.5, 0], ["Ni", "1d", 0.5, 0.5, 0.5], ["Ni", "4i", 0, 0.5, 0.2373], ["In", "1b", 0, 0, 0.5]], "relaxed_in": "r²SCAN", "starting_structure": "a calculated one from the Alexandria database"}, "values": {"magnetic_order": "ferromagnetic", "kind_of_order_is_decided_in_this_method": true, "net_moment_μB_per_formula_unit": 6.57, "magnetisation_T": 0.8, "site_moments_μB": {"Mn": 3.53, "Ni1": 0.72, "Ni2": 0.39, "Ni3": 0.59, "In": -0.03}, "spin_polarisation_at_fermi_level_percent": -26, "list_of_orders": [{"order": "parallel spins", "energy_meV_per_magnetic_atom": 0}, {"order": "spins opposed in none of the Mn–Mn pairs at 3.64 Å and half at 7.19 Å", "energy_meV_per_magnetic_atom": 10.0}, {"order": "spins opposed in none of the Mn–Mn pairs at 3.64 Å and all at 7.19 Å", "energy_meV_per_magnetic_atom": 21}, {"order": "spins opposed in half of the Mn–Mn pairs at 3.64 Å and all at 7.19 Å", "energy_meV_per_magnetic_atom": 58}, {"order": "spins opposed in all of the Mn–Mn pairs at 3.64 Å and none at 7.19 Å", "energy_meV_per_magnetic_atom": 67}]}, "ground_state": {"method": "r²SCAN", "program": "dft", "energy_above_hull_meV_per_atom": 45}, "notes_on_the_results": {"notes": ["By their coarse meshes of k-points, the list's energies can be several meV off.", "The polarisation is averaged over about 0.1 eV, and is negative since it favours the minority spin.", "This is the lowest state found from eight collinear starts. The list's distances and energies, per magnetic atom, are from rougher runs with fewer k-points, on the structure relaxed from parallel spins. With the two compared states relaxed and with the full k-points, the best other state of short period (spins opposed in none of the pairs at 3.64 Å and all at 7.19 Å) lies 18.6 meV per magnetic atom higher. An order that turns over less often, as with two layers up and two down, or unevenly, as with one spin in four, lies closer to parallel spins, at +10.0 meV per magnetic atom in the rougher runs, but isn't counted as the best other state. The list leaves out further states, from +59 up. The atoms that count as magnetic here are all of the Mn and 5/6 of the Ni."]}}